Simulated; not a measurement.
{"film": "amorphous InGaZnO₄ of low density (5.53 g/cm³)", "defect": "an added O₂ molecule", "series": "O₂ molecules in amorphous InGaZnO₄ of low density (5.53 g/cm³), from site to site", "method": "Plane-wave PAW DFT in our DFT code, at the one k-point (¼, ¼, ¼) and at the film's own fixed lattice. r²SCAN found the structures, with the middle of a smooth cutoff at 330 eV in the searches and then at 540 eV. HSE06, DD-PBE0 and HISS are single points at those structures, at 510 eV. DD-PBE0 has 1/ε∞ = 0.292 of exact exchange, by the film's calculated ε∞, and HISS is a double range-separated hybrid. An even number of electrons was relaxed without spin, and then tested for a lower magnetic state in r²SCAN, but not in the hybrids. \"HSE06, relaxed\" is no single point, but has each structure converged again in HSE06. At each charge DFT relaxed starting structures about the site. Where a first round of those gave a form of the wanted sort, with an even number of electrons, a learned potential proposed more. The lowest form of that sort was taken, which needn't be the lowest in the cell. Where hops were searched, it then settled, step by step, into any lower minimum that it reaches with its charge kept, either over less than 0.2 eV or, if that minimum is no hop away, by a way no higher than its lowest hop. The film wasn't annealed about it. The two added O stay bonded: as a molecule at 0, a superoxide at −1 and a peroxide at −2. Unlike other even forms, the molecule was relaxed with spin, as a triplet, and has to keep at least 1.4 of its spin of 2 on its own atoms. Two separate added O may lie lower, and so may the charge −4, as two oxide ions. The first starts lay within about 3.5 Å of the chosen O, and were followed wherever they relaxed to. No dispersion correction was added, which would lower a molecule's energy in the film. Its turning and rattling are treated as harmonic vibrations, which is crude in a wide void. A formation energy has the Fermi level at the same method's conduction edge, counts O from ½O₂ at rest, and has Kumagai and Oba's correction for a charge's images. A level (q/q′) is the Fermi level at which those charges' lowest forms tie. Unless they say otherwise, levels are counted from the same method's conduction edge in the perfect cell, with its atoms at rest, so a positive one is in the band. The valence edge is that cell's highest filled level, and a level under it means that the holes would rather be in the band. Two charges' forms may lie at different places, and what is calculated from both then includes the energy of that move. The edges are from a 2×2×2 mesh through Γ. Electrons that spread over more than a quarter of the atoms are the band's, and give no value. Atoms' charges and spins, lengths and harmonic wavenumbers are r²SCAN's, the last with all but the defect's own atoms held. A free energy adds the ideal gases, those atoms' modes and an O₂'s spin states, less the chosen O's three modes for each O of the film that those atoms include or replace, and no other change in the film's vibrations or edges. To see whether the glass itself had relaxed, each of r²SCAN's forms was undone and relaxed, which can miss a gain. A form one hop away wasn't, and may include one. It's the end of a hop that was recorded, and others may end lower. In, Ga and Zn count as bonded to O, F or N within 2.65, 2.35 and 2.5 Å, and to Cl within 0.35 more. Two anions are bonded within 2.1 Å, or 2.3 with Cl. A metal's count of O leaves out an added O₂. Its bond to O is broken or made if it passes that length by 0.15 Å on both sides. Coordinates are in Å from the middle of the defect's anions, or from the O that has most of a lone hole, as are a form's distances to the chosen site and to other forms. The film's change leaves out any atom that is added or taken out, with its bonds.", "film's_making": "The film is modelled by 8 cubic, periodic and stoichiometric cells of 168 atoms, with no surface and no hydrogen of their own. A learned potential cooled each from a melt, at 10 K/ps from 1,900 to 700 K, in a swollen box that it then released, which left it less dense, with wider voids. r²SCAN relaxed the cells to zero pressure, though a cube keeps a shear stress of about 1 GPa, and aged them: it put a vacancy (neutral, and +2) or a proton at each O, or a hydride beside each metal atom, relaxed, undid that and relaxed again, and kept any form that was over 0.04 eV lower with no O–O or metal–metal bond. A wider search can still find lower ones. A sputtered or ALD film isn't made so, and its structure may differ.", "known_errors": "At 30 sites of ten such defects in three compositions, r²SCAN's search was repeated with up to twice the starts and other random shakes. Of their 55 forms, 51 kept their energy within 0.05 eV. The other four differed by 0.3 to 0.5 eV (20 to 35% of r²SCAN's mean gap), two each way, so a search can miss a lower form. In cells four times as large, relaxed again in r²SCAN at the lower cutoff and with no new search, 55 formation energies moved by 0.13 eV, and 39 levels by 0.12 (root mean squares; both about 9% of that gap). Those of charged added O, of two holes and of two trapped electrons moved by up to 0.5. At the same structures, 16 r²SCAN levels differed in VASP by 0.04 eV, and 47 formation energies by 0.08 (root mean squares; 3 and 6% of that gap). From each method's conduction edge, 27 two-electron levels of added O, and of N, F or Cl in an O's place, lay on average 0.60 eV higher in r²SCAN than in the RPA with G₀W₀'s edge, and 0.42 higher in HSE06 (20 and 14% of G₀W₀'s gap). DD-PBE0's and HISS's differed from the RPA's by 2 and 4% of it (root mean squares).", "lab_check": "No energy or level of this defect in an amorphous film was compared with a measurement, so those and their trends with composition are unchecked. We found no sound measured energy of a peroxide of In, Ga or Zn. In crystals, the enthalpies of making Li₂O₂, SrO₂ and BaO₂ from their metals' oxides and O₂ were compared with measured ones, at 298 K and with r²SCAN's harmonic modes. HSE06's were too high by 0.29 eV for each added O (a root mean square; 49% of their size), which misses our bar of 0.2 eV, DD-PBE0's by 49%, HISS's by 41% and r²SCAN's by 27%. HSE06's changes between metals were off by 17% of the measured changes, within our bar of 50%. HSE06's gap of amorphous InGaZnO₄ is 21% under measured ones, and DD-PBE0's and HISS's are 8 to 9% over.", "cell": {"atoms": "In24 Ga24 Zn24 O96", "side_Å": 13.27, "film's_density_g/cm³": 5.53}, "site": "cell 6, site 97, an O that was chosen beside its cell's widest void", "cell's_gap_eV": {"r²SCAN": 1.4, "HSE06": 2.57, "DD-PBE0": 3.68, "HISS": 3.44, "HSE06, relaxed": 2.65}, "calculated_static_permittivity_in_the_correction": 11.0, "charges": [{"charge": "0", "starting_structures": "28, of which 1 shared their charge with a band, or had another spin on the molecule", "it_is": "a triplet O₂ molecule", "bonds": ["O–O at 1.206 Å"], "its_anions": [{"atom": "O", "its_metals_(and_how_many_O_each_has)": "none", "Bader_charge_e": 0.01, "spin": 1.0}, {"atom": "O", "its_metals_(and_how_many_O_each_has)": "none", "Bader_charge_e": -0.04, "spin": 0.96}], "from_the_chosen_site_Å": 3.48, "film's_change": {"furthest_move": "O by 0.05 Å"}, "atoms_within_3.5_Å_xyz": "O -0.12 0.58 -0.13; O 0.12 -0.58 0.13; O 2.50 -0.22 -1.86; O -3.03 -1.10 0.67; O 1.64 2.13 2.20", "its_own_atoms'_wavenumbers_cm⁻¹": [1609, 97, 64, 55, 38, 31], "formation_energy_eV": {"r²SCAN": -0.17, "HSE06": 0.04, "DD-PBE0": 0.03, "HISS": 0.01, "HSE06, relaxed": 0.03}, "to_add_for_a_free_energy_eV": {"against": "0.2 bar of O₂", "100 °C": 0.46, "250 °C": 0.63}}, {"charge": "−1", "starting_structures": "14, of which 7 shared their charge with a band, or had another spin on the molecule", "it_is": "a superoxide ion", "bonds": ["O–O at 1.330 Å"], "its_anions": [{"atom": "O", "its_metals_(and_how_many_O_each_has)": "Zn at 2.10 Å (3 O)", "Bader_charge_e": -0.37, "spin": 0.48}, {"atom": "O", "its_metals_(and_how_many_O_each_has)": "Zn at 2.05 Å (3 O)", "Bader_charge_e": -0.39, "spin": 0.47}], "from_the_chosen_site_Å": 3.43, "film's_change": {"furthest_move": "O by 1.21 Å", "move_over_0.5_Å": "4 O, 2 Zn and 1 Ga", "bonds_broken": "1 Ga–O and 3 Zn–O", "bonds_made": "1 In–O, 1 Ga–O and 2 Zn–O"}, "atoms_within_3.5_Å_xyz": "O -0.01 0.66 -0.03; O 0.01 -0.66 0.03; Zn 1.96 -1.28 0.14; Zn 1.57 1.63 0.96; O 2.27 -0.35 -1.72; O 2.69 0.04 1.26; O -1.02 -0.50 -3.06; In 1.83 1.67 -2.13; O 0.76 2.15 2.58; In 0.81 -1.40 -3.06", "its_own_atoms'_wavenumbers_cm⁻¹": [1181, 390, 294, 189, 163, 102], "highest_filled_Kohn–Sham_level,_where_it's_over_the_valence_edge_and_lies_at_the_defect,_from_the_conduction_edge_eV": {"r²SCAN": -0.38, "HSE06": -1.65, "DD-PBE0": -2.8, "HISS": -2.72, "HSE06, relaxed": -1.55}, "formation_energy_eV": {"r²SCAN": -0.06, "HSE06": 0.02, "DD-PBE0": -0.42, "HISS": -0.38, "HSE06, relaxed": -0.02}, "of_which_the_images'_correction_in_r²SCAN_eV": 0.07, "to_add_for_a_free_energy_eV": {"against": "0.2 bar of O₂"}}, {"charge": "−2", "starting_structures": "49", "it_is": "a peroxide ion", "bonds": ["O–O at 1.491 Å"], "its_anions": [{"atom": "O", "its_metals_(and_how_many_O_each_has)": "Zn at 2.01 Å (3 O), In at 2.25 Å (4 O)", "Bader_charge_e": -0.69}, {"atom": "O", "its_metals_(and_how_many_O_each_has)": "Zn at 1.99 Å (3 O), In at 2.27 Å (6 O)", "Bader_charge_e": -0.68}], "from_the_chosen_site_Å": 3.94, "film's_change": {"furthest_move": "O by 1.29 Å", "move_over_0.5_Å": "4 O and 2 Zn", "bonds_broken": "1 Ga–O and 3 Zn–O", "bonds_made": "1 In–O, 1 Ga–O and 2 Zn–O"}, "atoms_within_3.5_Å_xyz": "O 0.03 0.74 0.02; O -0.03 -0.74 -0.02; Zn 1.76 -1.22 0.69; Zn 1.11 1.55 1.52; O 2.32 -0.22 -1.05; In 0.52 -1.28 -2.16; In 1.49 1.70 -1.40; O -1.36 -0.56 -2.66; O 2.28 0.01 2.04; O -0.33 2.63 -1.99; O 1.89 2.83 0.25", "its_own_atoms'_wavenumbers_cm⁻¹": [858, 435, 399, 343, 308, 260], "highest_filled_Kohn–Sham_level,_where_it's_over_the_valence_edge_and_lies_at_the_defect,_from_the_conduction_edge_eV": {"r²SCAN": -0.17, "HSE06": -1.32, "DD-PBE0": -2.45, "HISS": -2.28, "HSE06, relaxed": -1.23}, "formation_energy_eV": {"r²SCAN": 0.0, "HSE06": 0.01, "DD-PBE0": -0.88, "HISS": -0.73, "HSE06, relaxed": -0.07}, "of_which_the_images'_correction_in_r²SCAN_eV": 0.39, "to_add_for_a_free_energy_eV": {"against": "0.2 bar of O₂"}}], "between_the_charges'_forms_in_r²SCAN_Å": {"0 and −1": 1.0, "0 and −2": 1.6, "−1 and −2": 0.7}, "levels_from_the_conduction_edge_eV": {"(0/−2)": {"r²SCAN": 0.09, "HSE06": -0.01, "DD-PBE0": -0.46, "HISS": -0.37, "HSE06, relaxed": -0.05}, "(0/−1)": {"r²SCAN": 0.1, "HSE06": -0.01, "DD-PBE0": -0.45, "HISS": -0.4, "HSE06, relaxed": -0.05}, "(−1/−2)": {"r²SCAN": 0.07, "HSE06": -0.01, "DD-PBE0": -0.46, "HISS": -0.35, "HSE06, relaxed": -0.05}}, "correlation_energy_U,_the_second_electron's_level_less_the_first's_eV": {"r²SCAN": -0.04, "HSE06": 0.0, "DD-PBE0": -0.01, "HISS": 0.05, "HSE06, relaxed": 0.0}, "stablest_of_these_charges_at_the_conduction_edge,_before_any_hop": {"r²SCAN": "0", "HSE06": "−2", "DD-PBE0": "−2", "HISS": "−2", "HSE06, relaxed": "−2"}, "those_methods_agree_on_it": false, "notes": ["At charge −1, the film doesn't go back once the defect is undone, but in r²SCAN stays 0.26 eV over where it began.", "At charge −2, in r²SCAN, the highest filled level lies over the conduction edge or within 0.3 eV of it, so in a larger cell the band may take its electrons.", "At charge −2, the film doesn't go back once the defect is undone, but in r²SCAN stays 0.26 eV over where it began."], "note_on_the_runs": "A run of rough relaxations has up to four, with the time of all and the steps of the longest.", "run_times": ["rough r²SCAN relaxations of a search, in our DFT code, 8 runs (168 to 170 atoms): 55 to 2,049 s each on 8 vCPUs (AMD EPYC, Intel Xeon).", "rough r²SCAN relaxations of a search, in our DFT code, 32 runs (168 to 170 atoms): 89 to 3,418 s each on 4 vCPUs (AMD EPYC, Intel Xeon).", "relaxations with a learned potential, and not DFT, 2 runs (170 atoms): 6 to 8 s each on one shared H100.", "r²SCAN relaxation and single point, in our DFT code (170 atoms): 189 s on 16 vCPUs (AMD EPYC).", "single points in HSE06, DD-PBE0, HISS, with the search for lower states, in our DFT code, 3 runs (170 atoms): 48 to 164 s each on one H100.", "HSE06 relaxation and single point, in our DFT code, 3 runs (170 atoms): 23 to 64 s each on one H100.", "r²SCAN force constants by finite differences, in our DFT code, 4 runs (168 to 170 atoms): 283 to 1,451 s each on 8 vCPUs (AMD EPYC, Intel Xeon).", "r²SCAN relaxation and single point, in our DFT code, 5 runs (168 to 170 atoms): 211 to 905 s each on 8 vCPUs (AMD EPYC, Intel Xeon).", "the molecule O₂ in each method, in our DFT code (2 atoms): 229 s on 8 vCPUs (AMD EPYC).", "single points in HSE06, DD-PBE0, HISS, with the search for lower states, in our DFT code (168 atoms): 51 s on one H200.", "HSE06 relaxation and single point, in our DFT code (168 atoms): 20 s on one H200.", "single points in r²SCAN, HSE06, DD-PBE0, HISS, with the search for lower states, in our DFT code (168 atoms): 166 s on one H200.", "single points in HSE06, with the search for lower states, in our DFT code (168 atoms): 36 s on one H200."]}